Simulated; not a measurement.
{"formula": "Nb12VAl3", "space_group": "Pmmm", "property": "magnetic ground state among collinear orders", "method": {"name": "r²SCAN", "program": "dft", "known_error": "On metals of V to Ni other than oxides and halides in our tests, it told rightly whether a magnet has a net moment or is an antiferromagnet in 82 of 96, made strong magnets' net moments 14% too large on average, and gave moments to 13 of 22 that have no magnetic order. Its competing phases and elements may have used any of our builds. Put on one zero, their energies agreed within 0.13 meV per atom in nine of ten, but about one magnetic run in fifty ended in another state."}, "notes": ["The moments are spins alone, and a site's is that within a sphere whose radius is about 0.4 of its atom's shortest bond.", "Moments that are too large can reverse the polarisation's sign, as they do in iron.", "In our tests r²SCAN made most magnetic metals' net moments too large, a few by over half. A weak moment can be several times too large, and even a large one may not be real."], "caution": "Some of these results are doubtful; see the notes after them.", "structure": {"cell": {"a": 5.168, "b": 5.206, "c": 10.323}, "sites": [["Nb", "2i", 0.2546, 0, 0], ["Nb", "2j", 0.2557, 0, 0.5], ["Nb", "2r", 0, 0.5, 0.123], ["Nb", "2r", 0, 0.5, 0.3749], ["Nb", "4v", 0.5, 0.2549, 0.2481], ["V", "1f", 0.5, 0.5, 0], ["Al", "1h", 0.5, 0.5, 0.5], ["Al", "2q", 0, 0, 0.2507]], "relaxed_in": "r²SCAN", "starting_structure": "a calculated one from the Alexandria database"}, "values": {"magnetic_order": "ferromagnetic", "kind_of_order_is_decided_in_this_method": false, "net_moment_μB_per_formula_unit": 0.84, "magnetisation_T": 0.035, "site_moments_μB": {"V": 0.95}, "spin_polarisation_at_fermi_level_percent": -9, "list_of_orders": [{"order": "parallel spins", "energy_meV_per_magnetic_atom": 0}, {"order": "spins opposed in none of the V–V pairs at 5.17 Å, none at 5.20 Å and all at 10.33 Å", "energy_meV_per_magnetic_atom": 1.9}, {"order": "spins opposed in all of the V–V pairs at 5.17 Å, none at 5.20 Å and none at 10.33 Å (0.7 μB on V)", "energy_meV_per_magnetic_atom": 15.6}, {"order": "spins opposed in none of the V–V pairs at 5.17 Å, all at 5.20 Å and none at 10.33 Å (0.6 μB on V)", "energy_meV_per_magnetic_atom": 20}]}, "ground_state": {"method": "r²SCAN", "program": "dft", "energy_above_hull_meV_per_atom": 22}, "notes_on_the_results": {"notes": ["By their coarse meshes of k-points, the list's energies can be several meV off.", "The polarisation is averaged over about 0.1 eV, and is negative since it favours the minority spin.", "The magnetic order is undecided, since the lowest states are too close to rank with confidence. One of them has opposed spins and no net moment, and the values are for another.", "This is the lowest state found from ten collinear starts. The list's distances and energies, per V, are from rougher runs with fewer k-points, on the structure relaxed from parallel spins. With the two compared states relaxed and with the full k-points, the best other state lies 3.1 meV per V higher. The list leaves out further states, from +21 up."]}}